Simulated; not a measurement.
{"material": "amorphous Ge₃₀Sb₁₆Te₄₈Se₆", "nominal_atomic_percent": {"Ge": 30.0, "Sb": 16.0, "Se": 6.0, "Te": 48.0}, "how_its_cells_were_made": "A learned potential (a NEP) cooled 6 melts of about 100 atoms (starting temperature 1200 K) at 0.7 to 6.3 K/ps, under 0.3 GPa, and another, PET-MAD, annealed them. VASP, in r²SCAN+rVV10 without spin, then relaxed each glass's atoms and volume at 0 K. The melts were cooled under a load, which was chosen to bring six trial glasses near their measured densities. So fast a quench leaves more disorder than a real glass has, and the composition may really crystallise or unmix.", "cell": "Number 5 of 6. One cell's values scatter about the glass's.", "atoms_in_the_cell": {"Ge": 30, "Sb": 16, "Se": 6, "Te": 48}, "structure": {"method": "A learned potential's quench, last relaxed in r²SCAN+rVV10 by our DFT code.", "cubic_cell_side_angstrom": 14.689, "positions_angstrom": {"Ge": [[9.05, 12.88, 1.7], [7.21, 0.93, 11.52], [13.22, 14.43, 11.94], [7.1, 7.2, 5.39], [13.36, 0.79, 8.03], [0.14, 9.32, 12.35], [9.53, 9.34, 11.79], [0.22, 5.11, 6.94], [7.06, 14.06, 0.52], [12.87, 4.2, 14.55], [5.82, 5.76, 9.45], [8.9, 9.36, 7.59], [2.37, 6.98, 10.78], [7.48, 1.88, 1.08], [2.91, 7.75, 2.34], [6.29, 6.35, 3.13], [9.99, 13.21, 5.19], [3.46, 14.65, 0.95], [4.87, 9.31, 8.07], [11.02, 11.57, 0.65], [12.51, 7.77, 7.03], [1.91, 5.39, 5.04], [5.6, 3.98, 3.7], [8.84, 8.75, 2.48], [7.8, 6.61, 13.69], [4.78, 3.96, 11.14], [6.11, 9.48, 10.24], [12.89, 6.57, 10.84], [7.25, 0.5, 3.8], [12.25, 0.88, 0.99]], "Sb": [[1.08, 4.02, 2.87], [14.16, 12.14, 12.99], [0.79, 3.46, 12.06], [10.38, 3.92, 12.16], [11.34, 4.28, 3.62], [2.57, 0.3, 7.34], [0.05, 12.09, 9.53], [10.07, 4.79, 8.2], [3.13, 0.03, 11.85], [2.69, 10.82, 7.56], [7.86, 1.63, 7.84], [12.03, 10.09, 4.81], [12.75, 1.79, 4.34], [0.96, 11.35, 3.62], [3.87, 14.37, 4.78], [4.86, 9.55, 12.68]], "Se": [[6.24, 9.41, 6.08], [12.7, 5.49, 6.09], [8.58, 4.25, 10.25], [9.69, 0.14, 3.06], [3.11, 7.44, 4.7], [7.31, 7.44, 10.35]], "Te": [[3.16, 2.49, 13.36], [13.47, 5.64, 2.22], [7.72, 9.39, 13.84], [10.9, 11.17, 7.22], [0.04, 9.45, 5.48], [3.87, 3.67, 5.63], [11.07, 1.15, 6.53], [0.68, 0.84, 10.53], [2.62, 5.49, 1.07], [4.37, 6.78, 12.77], [0.2, 13.47, 6.78], [7.3, 2.93, 13.23], [1.74, 0.1, 3.02], [11.35, 9.15, 1.54], [3.81, 6.98, 8.17], [5.16, 12.74, 1.75], [12.19, 13.36, 9.73], [7.2, 5.25, 7.19], [0.22, 2.5, 6.09], [7.91, 3.01, 4.56], [13.26, 9.66, 10.13], [4.93, 2.47, 1.69], [13.45, 12.59, 1.03], [5.37, 8.48, 1.92], [10.63, 3.16, 1.08], [0.2, 6.5, 12.81], [2.4, 4.16, 9.77], [4.01, 13.0, 8.76], [8.4, 11.34, 3.7], [9.21, 0.33, 9.98], [14.66, 7.25, 8.75], [9.61, 7.74, 4.98], [10.98, 11.54, 12.72], [2.21, 12.84, 13.78], [6.52, 13.39, 12.72], [11.11, 0.63, 13.22], [7.34, 14.0, 6.35], [10.6, 7.46, 8.95], [2.34, 9.9, 10.96], [1.28, 9.55, 1.42], [5.44, 1.66, 9.62], [14.55, 2.02, 0.18], [8.14, 11.04, 9.92], [12.5, 3.98, 10.09], [3.63, 11.45, 4.84], [10.55, 6.57, 13.22], [12.5, 12.76, 4.01], [8.41, 5.89, 1.66]]}}, "density": {"method": "The volume that VASP's r²SCAN+rVV10 gave after the learned potential's quench.", "known_error": "It was about 4% under the measured density in 32 chalcogenide glasses and films.", "g_per_cm3": 5.62}, "thermal_conductivity": {"method": "Calculated by the harmonic theory of Allen and Feldman, in r²SCAN+rVV10 without spin, by our plane-wave PAW DFT code. That relaxed the cell's atoms again at its volume, to 0.003 eV/Å, and found its force constants by perturbation theory, at 300 eV and Γ. They were interpolated to 4×4×4 wavevectors. The long-ranged forces of the Born charges are left out in this cell, where the filled and empty levels at that k-point, which may be a defect's, lie within 0.5 eV, and the levels there are smeared by 0.05 eV. A mode's diffusivity sums its couplings to the others by the heat flux, and we gave that sum's delta function a Gaussian's standard deviation of 0.3 meV, which is four spacings of the lower half of the modes. The modes have Bose–Einstein statistics, and the structure is frozen at every temperature. Anharmonicity, the long free paths of sound waves, any electrons' heat and a film's interfaces are left out.", "known_error": "It usually reads low, and it failed its check on changes. For about 35 chalcogenide glasses and films at room temperature, it gave a median of about 0.75 of the measured value, and 0.6 to 1.15 for eight in ten. Most bulk selenides read about 0.7, as did Ge₂Sb₂Te₅, the best-measured film, while one laboratory's films and two Te-rich glasses mostly read high. It followed the changes among bulk Ge–Ga–Se glasses, but among like tellurides it did worse than assuming none. Other temperatures are unchecked, and many such glasses soften or crystallise below 600 K.", "at_300_k_w_per_m_k": 0.156, "along_x_y_and_z_at_300_k_w_per_m_k": [0.16, 0.156, 0.153], "by_temperature_w_per_m_k": {"100 K": 0.146, "150 K": 0.152, "200 K": 0.155, "250 K": 0.156, "300 K": 0.156, "400 K": 0.157, "500 K": 0.157, "600 K": 0.158}}, "notes_on_the_results": {"remarks": ["5 of the 6 melts showed Bragg peaks at first, and ended amorphous only when cooled again, faster."]}, "run_times": ["r²SCAN+rVV10 relaxation, perturbation theory and Allen–Feldman sums in our DFT code (100 atoms): 1,020 s on 16 vCPUs (AMD EPYC)."]}